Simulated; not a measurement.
{"formula": "CaPd3P2", "space_group": "C2/m", "property": "plasma frequency and Fermi velocity", "method": {"name": "r²SCAN", "program": "The DFT code and BoltzTraP2 26.3.1", "known_error": "In our tests on 28 metals, its plasma frequencies missed the measured ones by 13% in the median and were mostly too high, most of all in the magnets Fe and FeSn, at 1.7 and 2.6 times the measured."}, "notes": ["BoltzTraP2 interpolated the bands from 2240 irreducible k-points. The sums over the Fermi surface are at 300 K, without spin–orbit coupling. The plasma frequency is Drude's, unscreened. All electrons are taken to have one mean free path λ, which isn't calculated. Correlations that make electrons heavier are left out."], "structure": {"cell": {"a": 15.007, "b": 4.021, "c": 7.292, "beta": 115.08}, "sites": [["Ca", "4i", 0.1573, 0, 0.0678], ["Pd", "4i", 0.0461, 0, 0.3531], ["Pd", "4i", 0.3162, 0, 0.5879], ["Pd", "4i", 0.4009, 0, 0.3059], ["P", "4i", 0.1863, 0, 0.6879], ["P", "4i", 0.4836, 0, 0.8413]], "relaxed_in": "r²SCAN", "starting_structure": "a guess, made by putting other elements into a known structure and scaling its cell"}, "values": {"plasma_frequency_eV": 3.4, "rms_fermi_velocity_1e5_m_per_s": 4.03, "resistivity_times_mean_free_path_1e-16_ohm_m2": 18.3, "lowest_plasma_frequency_eV": 3.07, "highest_plasma_frequency_eV": 3.77, "resistivity_times_mean_free_path_along_best_axis_1e-16_ohm_m2": 15.8, "resistivity_times_mean_free_path_along_worst_axis_1e-16_ohm_m2": 21.4}, "ground_state": {"method": "r²SCAN", "program": "dft", "energy_above_hull_meV_per_atom": 31, "magnetic_order": "none"}, "notes_on_the_results": {"notes": ["The plasma frequency is 3.77 eV along b, 3.33 at 12° from the normal to the bc plane and 3.07 at 12° from c, with a root mean square of 3.40. On their own k-mesh, these sums have 0.45 states per eV and atom at the Fermi level.", "The resistivity times λ is 15.8 × 10⁻¹⁶ Ω m² along b, 18.6 at 6° from the normal to the bc plane and 21.4 at 6° from c, with a harmonic mean of 18.3.", "The remaining notes are on the crystal's structure and ground state.", "Another structure of this formula, one from Alexandria in space group C2/m too but with its atoms arranged differently, lies 19 meV per atom below the crystal."]}, "run_times": {"this_property": ["r²SCAN single point with band energies, 9 runs (12 atoms, 240 k-points): from 11 s (bands at 112 k-points) to 65 s (bands at 746 k-points) on 16 vCPUs, summing to 4.9 min.", "BoltzTraP2, band interpolation and Boltzmann transport, 4 runs (12 atoms, 7 bands): from 4 s (112 irreducible k-points) to 33 s (2,240 irreducible k-points) on 4 vCPUs (AMD EPYC), summing to 47 s.", "Together these used 82 vCPU-minutes."]}}